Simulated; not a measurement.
{"formula": "Mg2HfZr2", "space_group": "I4/mmm", "property": "orbital make-up of the electronic states", "method": {"name": "r²SCAN, with Löwdin's projections of the states", "program": "our DFT code", "known_error": "In our tests on 61 crystals, our DFT code and VASP agreed within 0.05 eV on a centre and 1 point on a share nine times in ten, but another choice of orbitals often changes a share by 10 to 60% of itself, and typically moves a centre by 0.1 eV, or by 0.3 for an early metal's d and 0.7 for a metal's p."}, "notes": ["Our DFT code projects the states on free atoms' orbitals, made orthogonal by Löwdin's method, and our own script averages over energy, so counts and shares are approximate.", "A shell's centre is the mean energy of the middle 80% of its filled states, over all its element's atoms, and its marks are the means around their 10% and 90% points. Its count includes its share of the bonds, so a formally empty shell has one too.", "Energies are from the Fermi level, and states are counted down to −17 eV. A shell may have gaps between its marks, so its centre is a mean and needn't be a level. Weight in a distant band can pull a mark far out, and the centre too.", "Densities of states are of both spins, and are converged to about 5%, except beside narrow peaks and in dips. Those at the Fermi level are averaged over about 0.1 eV, so beside a steep edge they take in its tail.", "The rest of the states lies in shells that aren't named, such as most elements' outer s, or in no orbital, as between the atoms. Most metals' empty p shells aren't projected on, so their neighbours' counts and shares take in part of that weight.", "These states are calculated without spin–orbit coupling, which would split Hf 5d."], "values": {"filled_shells": {"Hf 5d": {"electrons_per_atom": 3.0, "centre_eV": -1.56, "lower_mark_eV": -2.9, "upper_mark_eV": -0.5}, "Zr 4d": {"electrons_per_atom": 3.3, "centre_eV": -1.39, "lower_mark_eV": -3.0, "upper_mark_eV": -0.3}}, "states_at_the_fermi_level_per_eV_per_atom": 0.69, "mean_states_per_eV_per_atom_in_ranges_from_the_fermi_level": {"−1.5 to 0 eV": 0.9, "−0.3 to 0 eV": 0.68, "0 to 0.3 eV": 0.69, "0 to 1.5 eV": 0.91}, "shares_at_the_fermi_level_percent": {"Zr 4d": 59, "Hf 5d": 12, "the rest": 29}, "states_at_the_fermi_level_per_eV_per_atom_of_its_element": {"Hf 5d": 0.41, "Zr 4d": 1.03}}, "structure": {"cell": {"a": 3.174, "c": 22.532}, "sites": [["Mg", "4e", 0, 0, 0.2014], ["Hf", "2a", 0, 0, 0], ["Zr", "4e", 0, 0, 0.402]], "relaxed_in": "r²SCAN", "starting_structure": "a calculated one from the Alexandria database"}, "ground_state": {"method": "r²SCAN", "program": "our DFT code", "energy_above_hull_meV_per_atom": 0, "magnetic_order": "none"}, "notes_on_the_results": {"notes": ["Within 1.5 eV of the Fermi level the density of states, per eV and atom and averaged over about 0.1 eV, is highest (1.42) at +0.80 eV. Within 1.5 eV of the Fermi level it is lowest (0.51) at +0.40 eV."]}, "run_times": {"this_property": ["Our DFT code, r²SCAN single point with density of states (5 atoms, 11×11×11 k-mesh, 21×21×21 k-mesh for the density of states): 17 s on 16 vCPUs (AMD EPYC)."]}}